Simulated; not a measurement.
{"guest": "Rh", "face": "C49-TiSi₂(021)", "about": "Rh in place of Ti, from the face inwards. That bears on whether it gathers at the face of a growing film of TiSi2, or is buried in it. The face was cut from the crystal with a = 3.54, b = 13.59, c = 3.57 Å, with Si outermost. By rev-vdW-DF2's static energies this ending would take up more Si even at the film's Si-poor limit, so the real face would probably be partly covered.", "method": "Plane-wave PAW DFT in VASP 6.6.1, with its usual datasets at 450 eV. rev-vdW-DF2 made the structures, from the proposals of the learned potential PET-MAD. RPBE, BEEF-vdW and r²SCAN+rVV10 are single points on those, with all lengths scaled to each one's own lattice. The face is an ideal one, in a small cell with no other defect, and energies are electronic unless they say otherwise. The slab is Ti24Si48, 11.8 Å thick with its lowest 24 atoms held, in a cell of 0.81 nm² by 25.3 Å. Its k-mesh is 2×2 shifted for structures and 4×4 shifted for energies, which are extrapolated from a Gaussian smearing of 0.2 eV, and have a dipole correction. The slab's runs have no spin, and each state was tested for a magnet from one start in rev-vdW-DF2. Against rev-vdW-DF2's, lengths are +0.8% in RPBE, -0.1% in BEEF-vdW, -0.4% in r²SCAN+rVV10. The guest is counted from solid Rh, and the atom that it replaces from solid Ti, which needn't be in equilibrium with this compound.", "search": "One Ti atom was replaced in each of 4 of its planes. At each site, PET-MAD relaxed 32 starts up to 1.5 Å off the site, and DFT the lowest one or two that stayed within 2.4 Å of it and left the other atoms on theirs. Any structure in which whole planes of the film had slid was set aside, even if lower, since these values are for the unfaulted film. The guest may be lower between the atoms, on top of the face, or where a neighbour has filled the site, none of which is sought here, and nor is any barrier.", "known_errors": ["Our check against measurements, mostly quoted ones, had only lone atoms in pure metals, with no halogen and only two on a lattice site. It added the interstitials' zero-point energies. For the deepest H's energy against the enthalpy of solution in the bulk, in 14 cases (H), rev-vdW-DF2 was off by a mean 0.11 eV (24% of their mean size), and by 21% in the changes between them, which met our mark. The first figure is 42% in RPBE, 52% in BEEF-vdW and 23% in r²SCAN+rVV10. For the face's state against the deepest, beside the enthalpy of segregation, in 15 cases (C, S, Si and H), rev-vdW-DF2 was off by a mean 0.29 eV (23% of their mean size), and by 56% in the changes between them, which missed our mark. The first figure is 25% in RPBE, 25% in BEEF-vdW and 30% in r²SCAN+rVV10. Those on a lattice site were off by 0.70 eV (50%) and 0.75 eV (79%), against measurements that we had marked beforehand as weak.", "In random samples, the differences between a case's states and tops moved by a mean 0.01 eV (1% of their mean size) and at most 0.10 eV, in 174 cases, with two more k-points each way in rev-vdW-DF2. Lone atoms' formation energies then moved by a mean 0.01 eV (1% of their mean size) and at most 0.14 eV, in 171 cases. The Bader charges' grid wasn't tested.", "Our DFT code, a second code with its own datasets, differed on the energies between states and tops by a mean 0.02 eV (1% of their mean size) and at most 0.14 eV, in 122 cases, and in r²SCAN+rVV10 by a mean 0.02 eV (1% of their mean size) and at most 0.15 eV, in 122 cases. It didn't repeat the formation energies.", "On lattice sites, a larger slab moved those differences in rev-vdW-DF2 by a mean 0.11 eV (13% of their mean size) and at most 0.53 eV, in 18 cases, and the formation energies by a mean 0.09 eV (5% of their mean size) and at most 0.59 eV, in 20 cases.", "Between the atoms, a larger slab moved those differences in rev-vdW-DF2 by a mean 0.08 eV (4% of their mean size) and at most 0.37 eV, in 9 cases, and the formation energies by a mean 0.05 eV (4% of their mean size) and at most 0.20 eV, in 9 cases.", "With three times the starts, on the same potential, 1 of 119 states and 1 of 15 tops were new or over 0.05 eV lower."], "sites": [{"site_under_the_outermost_atoms_Å": 1.0, "the_guest_lies": "in the site", "formation_energy_eV": {"rev-vdW-DF2": 0.38, "RPBE": 0.24, "BEEF-vdW": 0.3, "r²SCAN+rVV10": 0.39, "range": "0.15 eV, 46% of their mean size", "signs": "agree"}, "energy_over_that_at_4.5_Å_eV": {"rev-vdW-DF2": -1.36, "RPBE": -1.34, "BEEF-vdW": -1.38, "r²SCAN+rVV10": -1.49, "range": "0.15 eV, 11% of their mean size", "signs": "agree"}, "in_rev-vdW-DF2": {"move_off_the_site_Å": 0.44, "height_over_the_clean_face's_outermost_atoms_Å": -1.42, "nearest_neighbours_Å": {"Si": [2.36, 2.48, 2.48, 2.53, 2.53, 2.59, 2.68, 2.68]}, "bader_charge_e": -0.92, "largest_move_of_a_film_atom_Å": 0.4, "it_and_its_neighbours_Å": "Rh 0.00 0.00 -1.42; Si -0.63 0.44 -3.65; Si -0.30 2.41 -1.90; Si -2.37 -0.57 -1.90; Si 0.38 -2.35 -2.27; Si 2.33 0.48 -2.27; Si -1.95 1.35 -0.36; Si 0.56 -2.15 0.09; Si 2.21 0.23 0.09"}}, {"site_under_the_outermost_atoms_Å": 1.3, "the_guest_lies": "in the site", "formation_energy_eV": {"rev-vdW-DF2": 1.03, "RPBE": 0.9, "BEEF-vdW": 0.96, "r²SCAN+rVV10": 1.14, "range": "0.24 eV, 24% of their mean size", "signs": "agree"}, "energy_over_that_at_4.5_Å_eV": {"rev-vdW-DF2": -0.71, "RPBE": -0.68, "BEEF-vdW": -0.72, "r²SCAN+rVV10": -0.73, "range": "0.05 eV, 7% of their mean size", "signs": "agree"}, "in_rev-vdW-DF2": {"move_off_the_site_Å": 0.37, "height_over_the_clean_face's_outermost_atoms_Å": -1.57, "nearest_neighbours_Å": {"Si": [2.39, 2.39, 2.46, 2.67, 2.67, 2.71, 2.71, 2.85, 2.86]}, "bader_charge_e": -0.88, "largest_move_of_a_film_atom_Å": 0.34, "it_and_its_neighbours_Å": "Rh 0.00 0.00 -1.57; Si 1.16 1.40 -3.12; Si -0.91 -1.59 -3.12; Si 2.01 -1.39 -1.84; Si 2.25 0.61 -0.28; Si 0.22 -2.33 -0.28; Si -0.36 2.17 0.00; Si -2.16 -0.43 0.00; Si -0.72 2.67 -2.29; Si -2.75 -0.28 -2.29"}}, {"site_under_the_outermost_atoms_Å": 4.2, "the_guest_lies": "in the site", "formation_energy_eV": {"rev-vdW-DF2": 1.76, "RPBE": 1.61, "BEEF-vdW": 1.71, "r²SCAN+rVV10": 1.91, "range": "0.30 eV, 17% of their mean size", "signs": "agree"}, "energy_over_that_at_4.5_Å_eV": {"rev-vdW-DF2": 0.02, "RPBE": 0.03, "BEEF-vdW": 0.03, "r²SCAN+rVV10": 0.04, "range": "0.02 eV, of values near zero", "signs": "too near zero to tell"}, "in_rev-vdW-DF2": {"move_off_the_site_Å": 0.31, "height_over_the_clean_face's_outermost_atoms_Å": -4.4, "nearest_neighbours_Å": {"Si": [2.47, 2.52, 2.52, 2.55, 2.55, 2.58, 2.64, 2.64]}, "bader_charge_e": -0.82, "largest_move_of_a_film_atom_Å": 0.11, "it_and_its_neighbours_Å": "Rh 0.00 0.00 -4.40; Si -0.62 0.43 -6.76; Si -0.29 2.40 -5.11; Si -2.35 -0.58 -5.11; Si 2.29 0.54 -5.39; Si 0.30 -2.34 -5.39; Si -1.98 1.37 -3.46; Si 0.97 1.41 -2.40; Si -0.98 -1.40 -2.40"}}, {"site_under_the_outermost_atoms_Å": 4.5, "the_guest_lies": "in the site", "formation_energy_eV": {"rev-vdW-DF2": 1.74, "RPBE": 1.58, "BEEF-vdW": 1.68, "r²SCAN+rVV10": 1.87, "range": "0.29 eV, 17% of their mean size", "signs": "agree"}, "in_rev-vdW-DF2": {"move_off_the_site_Å": 0.3, "height_over_the_clean_face's_outermost_atoms_Å": -4.41, "nearest_neighbours_Å": {"Si": [2.46, 2.5, 2.52, 2.56, 2.58, 2.64, 2.66, 2.68]}, "bader_charge_e": -0.81, "largest_move_of_a_film_atom_Å": 0.09, "it_and_its_neighbours_Å": "Rh 0.00 0.00 -4.41; Si 1.93 -1.35 -5.12; Si 2.24 0.64 -3.49; Si 0.17 -2.34 -3.49; Si 0.96 1.43 -6.30; Si -1.02 -1.43 -6.30; Si -0.34 2.29 -3.13; Si -2.28 -0.52 -3.13; Si 0.46 -0.34 -1.79"}}], "run_times": ["rev-vdW-DF2 single points on a crystal at several volumes in VASP, 3 runs (1 to 6 atoms): 361 to 1,139 s each on 16 vCPUs (AMD EPYC).", "RPBE single points on a crystal at several volumes in VASP, 3 runs (1 to 6 atoms): 28 to 303 s each on 16 vCPUs (AMD EPYC, Intel Xeon).", "BEEF-vdW single points on a crystal at several volumes in VASP, 3 runs (1 to 6 atoms): 242 to 1,017 s each on 16 vCPUs (AMD EPYC, Intel Xeon).", "r²SCAN+rVV10 single points on a crystal at several volumes in VASP, 3 runs (1 to 6 atoms): 82 to 1,072 s each on 16 vCPUs (AMD EPYC).", "a search with the learned potential PET-MAD, 5 runs (72 atoms): 44 to 67 s each on 16 vCPUs (AMD EPYC, Intel Xeon).", "rev-vdW-DF2 relaxation of a slab in VASP, with the learned potential PET-MAD choosing the steps, 9 runs (72 atoms): 470 to 1,941 s each on 16 vCPUs (AMD EPYC, Intel Xeon).", "rev-vdW-DF2 single point on a slab in VASP, with Bader's charges by critic2, 5 runs (72 atoms): 841 to 1,148 s each on 16 vCPUs (AMD EPYC, Intel Xeon).", "RPBE, BEEF-vdW and r²SCAN+rVV10 single points on a slab in VASP, 5 runs (72 atoms): 4,184 to 5,710 s each on 16 vCPUs (AMD EPYC, Intel Xeon).", "rev-vdW-DF2 test for spin in VASP, 5 runs (72 atoms): 772 to 1,210 s each on 16 vCPUs (AMD EPYC, Intel Xeon)."]}